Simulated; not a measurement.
{"series": "A free film of a compound in the phase tetragonal (P4₂/nmc) with (110) faces, 8 layers of cations thick, at its crystal's own lattice, with 2 × (O replaced by 2 F) on each face of the cell", "what_changes": "the compound", "about": "These values are gathered from the members' own records, and the series may have further members that aren't given here. A pair of members is compared in the methods that have both. The methods disagree on it if two put it in opposite orders, each by more than any stated margin, and it's otherwise too close to tell if one is within that margin. Signs are counted likewise. A percentage is null where the mean size is within the margin. Agreement between methods doesn't show that they're right.", "quantities": [{"quantity": "the mean surface energy of its two faces, against free HF and H2O at 0 K, in J/m²", "methods_and_checks": ["Single points, in VASP unless another code is named, on r²SCAN+rVV10 structures that the learned potential PET-MAD searched, at 0 K with static nuclei. One-shot HSE06 is HSE06's energy and levels on r²SCAN+rVV10's orbitals, without self-consistency. It hasn't been checked against measurements. A search with twice the effort, from another seed, found a lower form, by over 0.02 J/m², in 3 of 34 films with an ending or moved ions that keep their phase. The largest gain was 0.09 J/m², or 8% of their mean surface energy. The records give the forms so found, but a film with no such start may have missed as much."], "members": [{"member": "HfO2", "note": "A film that we count as having left this phase is 0.37 J/m² lower in r²SCAN+rVV10. Any faces with which it leaves its phase are passed over, so its faces needn't be those that it has at other thicknesses. The bare film that its change counts from is only metastable, 0.70 J/m² over one that has left the phase, in r²SCAN+rVV10.", "r²SCAN+rVV10": -1.432, "r²SCAN": -1.59, "PBEsol": -1.315, "LDA": -1.476, "one-shot HSE06": -1.426, "HSE06": -1.427}, {"member": "ZrO2", "note": "A film that we count as having left this phase is 0.16 J/m² lower in r²SCAN+rVV10. Any faces with which it leaves its phase are passed over, so its faces needn't be those that it has at other thicknesses. The bare film that its change counts from is only metastable, 0.48 J/m² over one that has left the phase, in r²SCAN+rVV10.", "r²SCAN+rVV10": -1.323, "r²SCAN": -1.478, "PBEsol": -1.246, "LDA": -1.394, "one-shot HSE06": -1.374, "HSE06": -1.378}, {"member": "Hf0.5Zr0.5O2", "note": "A film that we count as having left this phase is 0.27 J/m² lower in r²SCAN+rVV10. Any faces with which it leaves its phase are passed over, so its faces needn't be those that it has at other thicknesses. The bare film that its change counts from is only metastable, 0.56 J/m² over one that has left the phase, in r²SCAN+rVV10.", "r²SCAN+rVV10": -1.376, "r²SCAN": -1.527, "PBEsol": -1.263, "LDA": -1.418, "one-shot HSE06": -1.375, "HSE06": -1.377}], "agreement": {"margin": 0.02, "all methods": {"on_each_member's_sign": {"agree": 3, "disagree": 0}, "on_each_pair's_order": {"agree": 2, "disagree": 0, "too_close_to_tell": 1}}, "r²SCAN against r²SCAN+rVV10": {"on_each_member's_sign": {"agree": 3, "disagree": 0}, "on_each_pair's_order": {"agree": 3, "disagree": 0}, "mean_difference": -0.155, "mean_absolute_difference_as_percent_of_the_mean_size": 11.2, "mean_absolute_difference_in_changes_between_members_as_percent_of_their_mean_size": 6.4}, "PBEsol against r²SCAN+rVV10": {"on_each_member's_sign": {"agree": 3, "disagree": 0}, "on_each_pair's_order": {"agree": 2, "disagree": 0, "too_close_to_tell": 1}, "mean_difference": 0.102, "mean_absolute_difference_as_percent_of_the_mean_size": 7.4, "mean_absolute_difference_in_changes_between_members_as_percent_of_their_mean_size": 36.7}, "LDA against r²SCAN+rVV10": {"on_each_member's_sign": {"agree": 3, "disagree": 0}, "on_each_pair's_order": {"agree": 3, "disagree": 0}, "mean_difference": -0.0523, "mean_absolute_difference_as_percent_of_the_mean_size": 3.8, "mean_absolute_difference_in_changes_between_members_as_percent_of_their_mean_size": 26.6}, "one-shot HSE06 against r²SCAN+rVV10": {"on_each_member's_sign": {"agree": 3, "disagree": 0}, "on_each_pair's_order": {"agree": 2, "disagree": 0, "too_close_to_tell": 1}, "mean_difference": -0.0147, "mean_absolute_difference_as_percent_of_the_mean_size": 1.4, "mean_absolute_difference_in_changes_between_members_as_percent_of_their_mean_size": 52.3}, "HSE06 against r²SCAN+rVV10": {"on_each_member's_sign": {"agree": 3, "disagree": 0}, "on_each_pair's_order": {"agree": 2, "disagree": 0, "too_close_to_tell": 1}, "mean_difference": -0.017, "mean_absolute_difference_as_percent_of_the_mean_size": 1.5, "mean_absolute_difference_in_changes_between_members_as_percent_of_their_mean_size": 55.0}}}, {"quantity": "the film's energy over the compound's usual crystal, against free HF and H2O at 0 K, in meV per cation", "methods_and_checks": ["Single points, in VASP unless another code is named, on r²SCAN+rVV10 structures that the learned potential PET-MAD searched, at 0 K with static nuclei. One-shot HSE06 is HSE06's energy and levels on r²SCAN+rVV10's orbitals, without self-consistency. It hasn't been checked against measurements. A search with twice the effort, from another seed, found a lower form, by over 0.02 J/m², in 3 of 34 films with an ending or moved ions that keep their phase. The largest gain was 0.09 J/m², or 8% of their mean surface energy. The records give the forms so found, but a film with no such start may have missed as much."], "members": [{"member": "HfO2", "note": "A film that we count as having left this phase is 0.37 J/m² lower in r²SCAN+rVV10. Any faces with which it leaves its phase are passed over, so its faces needn't be those that it has at other thicknesses. The bare film that its change counts from is only metastable, 0.70 J/m² over one that has left the phase, in r²SCAN+rVV10.", "r²SCAN+rVV10": -162.8, "r²SCAN": -175.1, "PBEsol": -131.9, "LDA": -184.8, "one-shot HSE06": -133.8, "HSE06": -134.7}, {"member": "ZrO2", "note": "A film that we count as having left this phase is 0.16 J/m² lower in r²SCAN+rVV10. Any faces with which it leaves its phase are passed over, so its faces needn't be those that it has at other thicknesses. The bare film that its change counts from is only metastable, 0.48 J/m² over one that has left the phase, in r²SCAN+rVV10.", "r²SCAN+rVV10": -212.1, "r²SCAN": -225.3, "PBEsol": -178.5, "LDA": -232.9, "one-shot HSE06": -187.1, "HSE06": -189.0}, {"member": "Hf0.5Zr0.5O2", "note": "A film that we count as having left this phase is 0.27 J/m² lower in r²SCAN+rVV10. Any faces with which it leaves its phase are passed over, so its faces needn't be those that it has at other thicknesses. The bare film that its change counts from is only metastable, 0.56 J/m² over one that has left the phase, in r²SCAN+rVV10.", "r²SCAN+rVV10": -186.7, "r²SCAN": -198.3, "PBEsol": -151.9, "LDA": -205.6, "one-shot HSE06": -155.4, "HSE06": -156.8}], "agreement": {"margin": 3.0, "all methods": {"on_each_member's_sign": {"agree": 3, "disagree": 0}, "on_each_pair's_order": {"agree": 3, "disagree": 0}}, "r²SCAN against r²SCAN+rVV10": {"on_each_member's_sign": {"agree": 3, "disagree": 0}, "on_each_pair's_order": {"agree": 3, "disagree": 0}, "mean_difference": -12.4, "mean_absolute_difference_as_percent_of_the_mean_size": 6.6, "mean_absolute_difference_in_changes_between_members_as_percent_of_their_mean_size": 3.2}, "PBEsol against r²SCAN+rVV10": {"on_each_member's_sign": {"agree": 3, "disagree": 0}, "on_each_pair's_order": {"agree": 3, "disagree": 0}, "mean_difference": 33.1, "mean_absolute_difference_as_percent_of_the_mean_size": 17.7, "mean_absolute_difference_in_changes_between_members_as_percent_of_their_mean_size": 7.9}, "LDA against r²SCAN+rVV10": {"on_each_member's_sign": {"agree": 3, "disagree": 0}, "on_each_pair's_order": {"agree": 3, "disagree": 0}, "mean_difference": -20.6, "mean_absolute_difference_as_percent_of_the_mean_size": 11.0, "mean_absolute_difference_in_changes_between_members_as_percent_of_their_mean_size": 6.3}, "one-shot HSE06 against r²SCAN+rVV10": {"on_each_member's_sign": {"agree": 3, "disagree": 0}, "on_each_pair's_order": {"agree": 3, "disagree": 0}, "mean_difference": 28.4, "mean_absolute_difference_as_percent_of_the_mean_size": 15.2, "mean_absolute_difference_in_changes_between_members_as_percent_of_their_mean_size": 12.8}, "HSE06 against r²SCAN+rVV10": {"on_each_member's_sign": {"agree": 3, "disagree": 0}, "on_each_pair's_order": {"agree": 3, "disagree": 0}, "mean_difference": 27.0, "mean_absolute_difference_as_percent_of_the_mean_size": 14.4, "mean_absolute_difference_in_changes_between_members_as_percent_of_their_mean_size": 13.8}}}, {"quantity": "the film's gap, in eV", "methods_and_checks": ["Single points, in VASP unless another code is named, on r²SCAN+rVV10 structures that the learned potential PET-MAD searched, at 0 K with static nuclei. One-shot HSE06 is HSE06's energy and levels on r²SCAN+rVV10's orbitals, without self-consistency. The crystals' ionisation energies in HSE06, one-shot or self-consistent, against 9 from photoemission on oxides and GaN: 7% off on average (our mark is 10%), and 3 are too large in size; the changes between them are 71% off (mark 50%), and 24 of 27 go the right way. This missed our marks. A search with twice the effort, from another seed, found a lower form, by over 0.02 J/m², in 3 of 34 films with an ending or moved ions that keep their phase. The largest gain was 0.09 J/m², or 8% of their mean surface energy. The records give the forms so found, but a film with no such start may have missed as much. One-shot gaps are wider than self-consistent ones by 10% in TiO2, 32% in CeO2, and within 5% of them in our other compounds that had both."], "members": [{"member": "HfO2", "note": "A film that we count as having left this phase is 0.37 J/m² lower in r²SCAN+rVV10. Any faces with which it leaves its phase are passed over, so its faces needn't be those that it has at other thicknesses. The bare film that its change counts from is only metastable, 0.70 J/m² over one that has left the phase, in r²SCAN+rVV10.", "r²SCAN+rVV10": 5.05, "one-shot HSE06": 6.3, "HSE06": 6.19}, {"member": "ZrO2", "note": "A film that we count as having left this phase is 0.16 J/m² lower in r²SCAN+rVV10. Any faces with which it leaves its phase are passed over, so its faces needn't be those that it has at other thicknesses. The bare film that its change counts from is only metastable, 0.48 J/m² over one that has left the phase, in r²SCAN+rVV10.", "r²SCAN+rVV10": 4.46, "one-shot HSE06": 5.71, "HSE06": 5.6}, {"member": "Hf0.5Zr0.5O2", "note": "A film that we count as having left this phase is 0.27 J/m² lower in r²SCAN+rVV10. Any faces with which it leaves its phase are passed over, so its faces needn't be those that it has at other thicknesses. The bare film that its change counts from is only metastable, 0.56 J/m² over one that has left the phase, in r²SCAN+rVV10.", "r²SCAN+rVV10": 4.72, "one-shot HSE06": 6.01, "HSE06": 5.9}], "agreement": {"margin": 0.05, "all methods": {"on_each_member's_sign": {"agree": 3, "disagree": 0}, "on_each_pair's_order": {"agree": 3, "disagree": 0}}, "one-shot HSE06 against r²SCAN+rVV10": {"on_each_member's_sign": {"agree": 3, "disagree": 0}, "on_each_pair's_order": {"agree": 3, "disagree": 0}, "mean_difference": 1.26, "mean_absolute_difference_as_percent_of_the_mean_size": 26.6, "mean_absolute_difference_in_changes_between_members_as_percent_of_their_mean_size": 6.8}, "HSE06 against r²SCAN+rVV10": {"on_each_member's_sign": {"agree": 3, "disagree": 0}, "on_each_pair's_order": {"agree": 3, "disagree": 0}, "mean_difference": 1.15, "mean_absolute_difference_as_percent_of_the_mean_size": 24.3, "mean_absolute_difference_in_changes_between_members_as_percent_of_their_mean_size": 6.8}}}, {"quantity": "the crystal's ionisation energy through the film's faces, as their mean, in eV", "methods_and_checks": ["Single points, in VASP unless another code is named, on r²SCAN+rVV10 structures that the learned potential PET-MAD searched, at 0 K with static nuclei. One-shot HSE06 is HSE06's energy and levels on r²SCAN+rVV10's orbitals, without self-consistency. The crystals' ionisation energies in HSE06, one-shot or self-consistent, against 9 from photoemission on oxides and GaN: 7% off on average (our mark is 10%), and 3 are too large in size; the changes between them are 71% off (mark 50%), and 24 of 27 go the right way. This missed our marks. A search with twice the effort, from another seed, found a lower form, by over 0.02 J/m², in 3 of 34 films with an ending or moved ions that keep their phase. The largest gain was 0.09 J/m², or 8% of their mean surface energy. The records give the forms so found, but a film with no such start may have missed as much. One-shot gaps are wider than self-consistent ones by 10% in TiO2, 32% in CeO2, and within 5% of them in our other compounds that had both."], "members": [{"member": "HfO2", "note": "A film that we count as having left this phase is 0.37 J/m² lower in r²SCAN+rVV10. Any faces with which it leaves its phase are passed over, so its faces needn't be those that it has at other thicknesses. The bare film that its change counts from is only metastable, 0.70 J/m² over one that has left the phase, in r²SCAN+rVV10.", "r²SCAN+rVV10": 8.22, "one-shot HSE06": 8.93, "HSE06": 9.01}, {"member": "ZrO2", "note": "A film that we count as having left this phase is 0.16 J/m² lower in r²SCAN+rVV10. Any faces with which it leaves its phase are passed over, so its faces needn't be those that it has at other thicknesses. The bare film that its change counts from is only metastable, 0.48 J/m² over one that has left the phase, in r²SCAN+rVV10.", "r²SCAN+rVV10": 8.21, "one-shot HSE06": 8.93, "HSE06": 8.97}, {"member": "Hf0.5Zr0.5O2", "note": "A film that we count as having left this phase is 0.27 J/m² lower in r²SCAN+rVV10. Any faces with which it leaves its phase are passed over, so its faces needn't be those that it has at other thicknesses. The bare film that its change counts from is only metastable, 0.56 J/m² over one that has left the phase, in r²SCAN+rVV10.", "r²SCAN+rVV10": 8.28, "one-shot HSE06": 8.98, "HSE06": 9.04}], "agreement": {"margin": 0.05, "all methods": {"on_each_member's_sign": {"agree": 3, "disagree": 0}, "on_each_pair's_order": {"agree": 0, "disagree": 0, "too_close_to_tell": 3}}, "one-shot HSE06 against r²SCAN+rVV10": {"on_each_member's_sign": {"agree": 3, "disagree": 0}, "on_each_pair's_order": {"agree": 0, "disagree": 0, "too_close_to_tell": 3}, "mean_difference": 0.71, "mean_absolute_difference_as_percent_of_the_mean_size": 8.6, "mean_absolute_difference_in_changes_between_members_as_percent_of_their_mean_size": null}, "HSE06 against r²SCAN+rVV10": {"on_each_member's_sign": {"agree": 3, "disagree": 0}, "on_each_pair's_order": {"agree": 1, "disagree": 0, "too_close_to_tell": 2}, "mean_difference": 0.77, "mean_absolute_difference_as_percent_of_the_mean_size": 9.3, "mean_absolute_difference_in_changes_between_members_as_percent_of_their_mean_size": null}}}, {"quantity": "the energy of the change from the bare film, against free HF and H2O at 0 K, in eV for each (O replaced by 2 F)", "methods_and_checks": ["Single points, in VASP unless another code is named, on r²SCAN+rVV10 structures that the learned potential PET-MAD searched, at 0 K with static nuclei. One-shot HSE06 is HSE06's energy and levels on r²SCAN+rVV10's orbitals, without self-consistency. It hasn't been checked against measurements. A search with twice the effort, from another seed, found a lower form, by over 0.02 J/m², in 3 of 34 films with an ending or moved ions that keep their phase. The largest gain was 0.09 J/m², or 8% of their mean surface energy. The records give the forms so found, but a film with no such start may have missed as much."], "members": [{"member": "HfO2", "note": "A film that we count as having left this phase is 0.37 J/m² lower in r²SCAN+rVV10. Any faces with which it leaves its phase are passed over, so its faces needn't be those that it has at other thicknesses. The bare film that its change counts from is only metastable, 0.70 J/m² over one that has left the phase, in r²SCAN+rVV10.", "r²SCAN+rVV10": -2.907, "r²SCAN": -2.789, "PBEsol": -2.519, "LDA": -2.934, "one-shot HSE06": -2.534, "HSE06": -2.532}, {"member": "ZrO2", "note": "A film that we count as having left this phase is 0.16 J/m² lower in r²SCAN+rVV10. Any faces with which it leaves its phase are passed over, so its faces needn't be those that it has at other thicknesses. The bare film that its change counts from is only metastable, 0.48 J/m² over one that has left the phase, in r²SCAN+rVV10.", "r²SCAN+rVV10": -2.776, "r²SCAN": -2.684, "PBEsol": -2.465, "LDA": -2.869, "one-shot HSE06": -2.531, "HSE06": -2.534}, {"member": "Hf0.5Zr0.5O2", "note": "A film that we count as having left this phase is 0.27 J/m² lower in r²SCAN+rVV10. Any faces with which it leaves its phase are passed over, so its faces needn't be those that it has at other thicknesses. The bare film that its change counts from is only metastable, 0.56 J/m² over one that has left the phase, in r²SCAN+rVV10.", "r²SCAN+rVV10": -2.813, "r²SCAN": -2.692, "PBEsol": -2.447, "LDA": -2.864, "one-shot HSE06": -2.456, "HSE06": -2.458}], "agreement": {"margin": 0.03, "all methods": {"on_each_member's_sign": {"agree": 3, "disagree": 0}, "on_each_pair's_order": {"agree": 1, "disagree": 1, "too_close_to_tell": 1}}, "r²SCAN against r²SCAN+rVV10": {"on_each_member's_sign": {"agree": 3, "disagree": 0}, "on_each_pair's_order": {"agree": 2, "disagree": 0, "too_close_to_tell": 1}, "mean_difference": 0.11, "mean_absolute_difference_as_percent_of_the_mean_size": 3.9, "mean_absolute_difference_in_changes_between_members_as_percent_of_their_mean_size": 22.1}, "PBEsol against r²SCAN+rVV10": {"on_each_member's_sign": {"agree": 3, "disagree": 0}, "on_each_pair's_order": {"agree": 2, "disagree": 0, "too_close_to_tell": 1}, "mean_difference": 0.355, "mean_absolute_difference_as_percent_of_the_mean_size": 12.5, "mean_absolute_difference_in_changes_between_members_as_percent_of_their_mean_size": 58.8}, "LDA against r²SCAN+rVV10": {"on_each_member's_sign": {"agree": 3, "disagree": 0}, "on_each_pair's_order": {"agree": 2, "disagree": 0, "too_close_to_tell": 1}, "mean_difference": -0.057, "mean_absolute_difference_as_percent_of_the_mean_size": 2.0, "mean_absolute_difference_in_changes_between_members_as_percent_of_their_mean_size": 50.4}, "one-shot HSE06 against r²SCAN+rVV10": {"on_each_member's_sign": {"agree": 3, "disagree": 0}, "on_each_pair's_order": {"agree": 1, "disagree": 1, "too_close_to_tell": 1}, "mean_difference": 0.325, "mean_absolute_difference_as_percent_of_the_mean_size": 11.5, "mean_absolute_difference_in_changes_between_members_as_percent_of_their_mean_size": 97.7}, "HSE06 against r²SCAN+rVV10": {"on_each_member's_sign": {"agree": 3, "disagree": 0}, "on_each_pair's_order": {"agree": 1, "disagree": 1, "too_close_to_tell": 1}, "mean_difference": 0.324, "mean_absolute_difference_as_percent_of_the_mean_size": 11.4, "mean_absolute_difference_in_changes_between_members_as_percent_of_their_mean_size": 101.5}}}, {"quantity": "the mean surface stress, in N/m", "methods_and_checks": ["Single points, in VASP unless another code is named, on r²SCAN+rVV10 structures that the learned potential PET-MAD searched, at 0 K with static nuclei. One-shot HSE06 is HSE06's energy and levels on r²SCAN+rVV10's orbitals, without self-consistency. It hasn't been checked against measurements. A search with twice the effort, from another seed, found a lower form, by over 0.02 J/m², in 3 of 34 films with an ending or moved ions that keep their phase. The largest gain was 0.09 J/m², or 8% of their mean surface energy. The records give the forms so found, but a film with no such start may have missed as much."], "members": [{"member": "HfO2", "note": "A film that we count as having left this phase is 0.37 J/m² lower in r²SCAN+rVV10. Any faces with which it leaves its phase are passed over, so its faces needn't be those that it has at other thicknesses. The bare film that its change counts from is only metastable, 0.70 J/m² over one that has left the phase, in r²SCAN+rVV10.", "r²SCAN+rVV10": -0.84}, {"member": "ZrO2", "note": "A film that we count as having left this phase is 0.16 J/m² lower in r²SCAN+rVV10. Any faces with which it leaves its phase are passed over, so its faces needn't be those that it has at other thicknesses. The bare film that its change counts from is only metastable, 0.48 J/m² over one that has left the phase, in r²SCAN+rVV10.", "r²SCAN+rVV10": -2.14}, {"member": "Hf0.5Zr0.5O2", "note": "A film that we count as having left this phase is 0.27 J/m² lower in r²SCAN+rVV10. Any faces with which it leaves its phase are passed over, so its faces needn't be those that it has at other thicknesses. The bare film that its change counts from is only metastable, 0.56 J/m² over one that has left the phase, in r²SCAN+rVV10.", "r²SCAN+rVV10": -0.59}]}]}